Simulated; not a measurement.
{"formula": "Sr2BiBr", "space_group": "R-3m", "property": "spin–orbit splittings at the band edges", "method": {"name": "r²SCAN with spin–orbit coupling", "program": "dft", "known_error": "In our tests on 11 semiconductors with no atom heavier than tellurium, r²SCAN's split-off energies were typically 5% under the measured ones (in Carrier and Wei, arXiv:cond-mat/0403409), while its gaps are usually too narrow, and its spin splittings have had only one test against measurement (Sakano et al., arXiv:1205.3005)."}, "notes": ["The bands, and so the gap, were made self-consistent with spin–orbit coupling, with no atom moved.", "The crystal has an inversion, which with time reversal keeps every level twofold, so no band's spins are split.", "The remaining notes are on the crystal's structure and ground state.", "The ground state's two gaps alone don't show whether spin–orbit coupling has inverted the bands.", "Without spin–orbit coupling, the gap in r²SCAN+rVV10 of a compound of Pb, Bi or Po can be far wider than the real one, as it is in PbTe and Bi₂Te₃.", "With spin–orbit coupling a gap in r²SCAN+rVV10 is usually too narrow, unless the bands are inverted, so it needn't be nearer the real one than the gap without."], "caution": "Some of these results are doubtful; see the notes after them.", "values": {"r²SCAN_gap_without_the_coupling_eV": 1.01, "r²SCAN_gap_with_the_coupling_eV": 0.54, "valence_top_at": "Γ", "conduction_bottom_at": "Γ", "valence_spin_splitting_meV": 0, "valence_spin_splitting_coefficient_α_eV_Å": 0, "conduction_spin_splitting_meV": 0, "conduction_spin_splitting_coefficient_α_eV_Å": 0}, "structure": {"cell": {"a": 4.84, "c": 21.862}, "sites": [["Sr", "6c", 0, 0, 0.2555], ["Bi", "3a", 0, 0, 0], ["Br", "3b", 0, 0, 0.5]], "relaxed_in": "r²SCAN+rVV10", "starting_structure": "a calculated one, made by putting other elements into a structure from the Materials Project or the Crystallography Open Database and relaxing it with the learned potential PET-OMat"}, "ground_state": {"method": "r²SCAN+rVV10", "program": "dft", "energy_above_hull_meV_per_atom": 72, "magnetic_order": "none"}, "notes_on_the_results": {"notes": ["In so narrow a gap the coupling may have inverted the bands, which this calculation doesn't check.", "Without the coupling, the valence edge at Γ has three levels within 946 meV. With it, the second pair of levels there lies 613 meV lower than the first, and the third 2.01 eV lower. The closest fit to one threefold level has a split-off energy of 1.49 eV. That doesn't count as a value, since levels so far apart may be unrelated, and fit by chance.", "Without the coupling, the conduction edge isn't a threefold level that lies clear of the other bands, so it gets no split-off energy.", "The remaining notes are on the crystal's structure and ground state.", "Another structure of this formula, one from OQMD in space group I4_1/amd, lies 38 meV per atom below the crystal."]}, "run_times": {"this_property": ["r²SCAN single point, 2 runs (4 atoms): 5 s (108 k-points) and 7 s (256 k-points) on 4 vCPUs (Intel Xeon).", "r²SCAN single point with band energies, 2 runs (4 atoms, 108 k-points): 5 s (bands at 3 k-points) and 8 s (bands at 48 k-points) on 4 vCPUs (Intel Xeon).", "r²SCAN+SOC single point with band energies (4 atoms, 108 k-points, with a search for the band edges over many further k-points): 6 s on 16 vCPUs (Intel Xeon).", "Together these used 3.3 vCPU-minutes."]}}